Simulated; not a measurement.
{"formula": "CuMg2Nb2O8", "space_group": "C2/c", "property": "band gap and magnetic moments under pressure", "method": {"name": "r²SCAN, from cells of slightly less and more volume with the shape and atoms relaxed, at 0 K", "program": "dft", "known_error": "In our tests of r²SCAN on nine mostly stiff crystals without moments, the gap's dE/d ln V was on average 1.0 eV from the measured one and its dE/dP 7 meV per GPa, though a soft crystal's error per GPa can be many times that, and those tests say nothing of a magnet's slopes."}, "notes": ["The remaining notes are on the crystal's structure and ground state.", "r²SCAN can choose the wrong magnetic order, or give one to a crystal that really has none."], "caution": "Some of these results are doubtful; see the notes after them.", "values": {"gap_slope_with_pressure_meV_per_GPa": -20.7, "gap_slope_with_log_volume_eV": 2.83, "least_direct_gap_slope_with_log_volume_eV": 2.97, "log_moment_slope_with_log_volume": -0.06, "hydrostatic_bulk_modulus_GPa": 137}, "structure": {"cell": {"a": 18.867, "b": 5.985, "c": 5.091, "beta": 91.04}, "sites": [["Cu", "4e", 0, 0.1516, 0.25], ["Mg", "8f", 0.2292, 0.1402, 0.2465], ["Nb", "8f", 0.1151, 0.3326, 0.7347], ["O", "8f", 0.0571, 0.1326, 0.5621], ["O", "8f", 0.0713, 0.3888, 0.0688], ["O", "8f", 0.1877, 0.3973, 0.4515], ["O", "8f", 0.1901, 0.1449, 0.8792]], "relaxed_in": "r²SCAN", "starting_structure": "a calculated one from the Alexandria database"}, "ground_state": {"method": "r²SCAN", "program": "dft", "energy_above_hull_meV_per_atom": 61, "band_gap_eV": 0.87, "magnetic_order": "ferromagnetic", "kind_of_order_is_decided_in_this_method": false}, "notes_on_the_results": {"notes": ["With 2% less and more volume (steps of 0.02 in ln V), and the shape and atoms relaxed, in the same magnetic order, the pressure changes by +2.89 and −2.57 GPa, which is a bulk modulus of 137 GPa. Each 1% of volume changes a by 0.40%, b by 0.35% and c by 0.25%, and the angles too.", "The r²SCAN gap changes by −58 meV when squeezed and by +56 meV when stretched, so dE/d ln V is 2.83 eV and dE/dP is −20.7 meV per GPa.", "The least direct gap changes by −61 meV when squeezed and by +58 meV when stretched, so its dE/d ln V is 2.97 eV and its dE/dP is −21.8 meV per GPa.", "The integral of the spin density's size, which is 0.08 μB per atom, changes by +0.11% when squeezed and by −0.12% when stretched, so d ln m/d ln V is −0.06. The net moment doesn't change.", "In this method a strain lowers the structure's energy, so it is mechanically unstable, and these results are for it with its symmetry kept.", "The remaining notes are on the crystal's structure and ground state.", "The magnetic order is undecided, since the lowest states are too close to rank with confidence.", "Without a U, the gap in r²SCAN of a compound with moments on an open d shell can be several times too narrow."]}, "run_times": {"this_property": ["r²SCAN relaxation in a fixed cell, 7 runs (26 atoms, 128 k-points, spin-polarised): from 25 s (4 steps) to 1.7 min (6 steps) on 16 vCPUs, summing to 6.3 min.", "r²SCAN single point with band energies, 3 runs (26 atoms, 128 k-points, spin-polarised): from 17 s (bands at 61 k-points) to 20 s (bands at 62 k-points) on 16 vCPUs (AMD EPYC), summing to 55 s.", "Together these used 1.9 vCPU-hours."]}}